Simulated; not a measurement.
{"step": "I2* → 2 I*", "face": "NbSi₂(10-12)", "about": "Part of a network of reactions for the thermal atomic layer deposition of NbSi2 on itself. The slab was cut from the crystal at rev-vdW-DF2's lattice (a = 4.810, c = 6.607 Å), and is 7.6 Å thick, with its lowest 52% of atoms held and Si outermost. In rev-vdW-DF2 it had the lowest surface energy, by only 1 to 3%, of 24 endings of 6 low-index faces that aren't polar, each in its smallest cell, at chemical potentials midway between those of the film's equilibria with its two neighbouring solids. In rev-vdW-DF2's tests of this slab with Cl, CO and an adatom, a finer k-mesh than the energies' moved an energy of adsorption by up to 0.006 eV (0.5%), a wider cell (where the site was the same) by 0.01 eV (1.0%), and more held layers by 0.03 eV (2.5%), where the percentages are of those energies' mean size.", "method": "Plane-wave PAW DFT in our DFT code. rev-vdW-DF2 made the structures and vibrations, from starts that learned potentials proposed, and r²SCAN+rVV10, optB88-vdW and RPBE are single points on those structures. optB88-vdW is close kin to rev-vdW-DF2, so their agreement shows little, and RPBE has no dispersion, so it binds large fragments too weakly. A star marks what is adsorbed. Each fragment is alone in its cell on a clean face, where a film that grows is crowded and rough. Energies are electronic, with no zero-point energy unless they say so. The slab is Nb27Si60, with its lowest 45 atoms held, in a cell of 1.53 nm² by 25 Å, with a dipole correction. Its k-mesh is 2×2 shifted for structures and 3×3 shifted for energies, which are extrapolated from a Gaussian smearing of 0.2 eV. Each energy had a search for lower electronic states. rev-vdW-DF2's also tested for a magnet, and the other methods have spin only where it found one. Wavenumbers are with the slab held still, so by the reduced mass the stretch of a bond to one of its atoms is too low, by up to about half where that atom is much the lighter. Reactants and products are each at their lowest found, and apart, from runs that aren't among those timed here. Free molecules and solids were relaxed in rev-vdW-DF2 too, in cells and meshes of their own, and each method has one cutoff for them and the slab. Atoms count as bonded within 1.22 times the sum of their covalent radii plus 0.1 Å, and hollows of different stacking aren't told apart.", "search": "The learned potential PET-MAD began 18 scans and 40 guesses with the bonds half made, and refined the lowest, which it also tried at 24 other places. Another learned potential climbed from 32 copies of the lowest tops. DFT tried 3 of the lowest paths, and a lower one may exist. Moves between sites and conformers are taken to be faster than the step. One calculator jumped between all these structures, which is the likely cause of any warning on its trajectory's energy.", "known_errors": ["Against 15 barriers of small molecules on Ru, Rh, Ir and NiAl, derived from measurements (three are those of functionals that match molecular beams, one of them RPBE), the mean absolute error was 0.41 eV (46% of the mean size) in rev-vdW-DF2, 0.50 (55%) in r²SCAN+rVV10, 0.35 (39%) in optB88-vdW and 0.16 (18%) in RPBE. On average rev-vdW-DF2 put the 7 from the gas 0.56 eV (77%) too low, the 5 splittings on the surface 0.29 eV (31%) too low and the 3 recombinations 0.28 eV (22%) too high. In rev-vdW-DF2, 29 differences between them of over 0.2 eV (0.87 on average) were 58% off, and 86% had the right sign. So rev-vdW-DF2 missed our pass mark (0.2 eV and 25%, with differences under 50% off and 85% right in sign). RPBE met it. Trends between faces are barely tested. No measured case had a halogen, a precursor or a large ligand, or was on Mo or a silicide.", "A random 162 steps were searched again on PET-MAD alone, about three times as hard and from another seed. In rev-vdW-DF2 its top was over 0.1 eV lower (about 14% of a typical barrier) in 24, and that much higher in 11. Only 10 of the lower ones were converged saddles that lead to the products, and those were at most 0.5 eV lower.", "As a test of the program alone, VASP made r²SCAN+rVV10 single points on the same structures for 1099 steps of smaller fragments without spin. Its barriers differed from our DFT code's by a mean 0.004 eV (0.6% of their mean size), and by at most 0.03."], "outcome": "The top is a saddle that was converged on DFT's forces, with a negative curvature along its mode. DFT relaxations from its two sides gave the structures before and after it. Those could stop at 0.05 eV/Å, so either may be a shelf and no true minimum. The saddle's mode hardly changes the reacting I–I distance, so it's mainly another motion, such as a turn, a slide or an approach to the slab.", "top_above_the_reactants_eV": {"rev-vdW-DF2": 0.03, "r²SCAN+rVV10": 0.04, "optB88-vdW": 0.02, "RPBE": 0.14, "range": "0.12 eV, of values near zero (0.02 eV without RPBE)"}, "top_above_the_free_molecule_eV": {"rev-vdW-DF2": -0.71, "r²SCAN+rVV10": -0.69, "optB88-vdW": -0.74, "RPBE": -0.15, "range": "0.59 eV, 103% of their mean size (0.05 eV without RPBE)", "signs": "agree"}, "reaction_energy_eV": {"rev-vdW-DF2": -2.66, "r²SCAN+rVV10": -2.96, "optB88-vdW": -2.58, "RPBE": -2.22, "range": "0.74 eV, 28% of their mean size (0.38 eV without RPBE)", "signs": "agree"}, "rates": {"about": "By transition-state theory, at kT/h over the highest in free energy of the top and the two sides, with no tunnelling, diffusion or count of equivalent paths. Where two fragments meet, a constant is per site, and is to be multiplied by both coverages. The adsorbate's atoms vibrate harmonically on a rigid slab, with imaginary modes and those under 50 cm⁻¹ raised to that, which understates the entropy of what is loosely bound.", "°C": [200, 300, 400], "forward": {"rev-vdW-DF2_zero_point_change_to_the_top_eV": 0.0, "rev-vdW-DF2_prefactor_over_the_top_at_300_°C_per_s": "1.2e+12", "log10_rate_constant_per_s": {"rev-vdW-DF2": [11.8, 11.8, 11.9], "r²SCAN+rVV10": [11.7, 11.8, 11.8], "optB88-vdW": [11.9, 11.9, 11.9], "RPBE": [10.6, 10.9, 11.1], "range": [1.3, 1.0, 0.8], "range_without_RPBE": [0.2, 0.1, 0.1]}}, "backward": {"rev-vdW-DF2_zero_point_change_to_the_top_eV": -0.01, "rev-vdW-DF2_prefactor_over_the_top_at_300_°C_per_s": "3.9e+12", "log10_rate_constant_per_s": {"rev-vdW-DF2": [-16.0, -11.0, -7.5], "r²SCAN+rVV10": [-19.3, -13.7, -9.8], "optB88-vdW": [-15.0, -10.2, -6.8], "RPBE": [-12.5, -8.1, -5.0], "range": [6.8, 5.6, 4.8], "range_without_RPBE": [4.3, 3.5, 3.0]}}, "from_the_gas": {"about": "Of an ideal gas that is trapped at every collision, and then either leaves or takes this step, on 15 sites a nm².", "collisions_per_site_and_s_at_10_Pa": [5100.0, 4600.0, 4200.0], "log10_chance_per_collision": {"rev-vdW-DF2": [0.0, 0.0, 0.0], "r²SCAN+rVV10": [0.0, 0.0, 0.0], "optB88-vdW": [0.0, 0.0, 0.0], "RPBE": [-2.2, -2.3, -2.4], "range": [2.2, 2.3, 2.4], "range_without_RPBE": [0.0, 0.0, 0.0]}}}, "in_rev-vdW-DF2": {"apart": {"I2*": "I to 2 Si", "I*": "I to 1 Nb and 1 Si"}, "along_the_path": {"before": {"eV_against_the_top_on_the_structures_mesh": -0.01, "parting_I1–I2_Å": 2.94, "bonded": "I to 2 Si"}, "top": {"eV_against_the_top_on_the_structures_mesh": 0.0, "parting_I1–I2_Å": 3.03, "bonded": "I to 2 Si"}, "after": {"eV_against_the_top_on_the_structures_mesh": -1.87, "parting_I1–I2_Å": 3.9, "bonded": "I to 1 Nb and 1 Si; I to 1 Si"}}, "at_the_top": {"bonds_to_the_slab_Å": {"I2–Si(s)": [2.72, 2.85]}, "own_bonds_Å": {"I1–I2": 3.03}, "bader_charge_e": -0.41, "bader_charges_e": {"I1": -0.3, "I2": -0.11}, "work_function_eV": {"clean": 4.98, "with_it": 5.6}, "largest_move_of_a_slab_atom_Å": 0.37, "wavenumbers_cm-1": "13i 7 36 41 94 106", "structure_Å": "I1 0.00 0.00 3.96; I2 -0.28 -2.33 2.05; Si(s) -0.23 -3.41 -0.59; Si(s) 0.41 -0.72 -0.03"}}, "notes": ["No barrier was sought between the gas and its adsorbed state."], "run_times": ["a search for a fragment's poses with the learned potential PET-MAD (89 atoms): 181 s on 16 vCPUs (AMD EPYC).", "a search for a step's saddles with the learned potential PET-MAD (89 atoms): 2,229 s on 16 vCPUs (AMD EPYC).", "rev-vdW-DF2 search for a saddle and its ends in our DFT code, with the learned potential PET-MAD choosing the steps (89 atoms): 6,010 s on 16 vCPUs (Intel Xeon).", "rev-vdW-DF2 relaxation of a slab in our DFT code (87 atoms): 33 s on 16 vCPUs (AMD EPYC).", "rev-vdW-DF2 single point on a slab in our DFT code, with a search for lower electronic states, 3 runs (87 to 89 atoms): 16 to 333 s each on 16 vCPUs (AMD EPYC, Intel Xeon).", "r²SCAN+rVV10 single point on a slab in our DFT code, with a search for lower electronic states, 2 runs (87 to 89 atoms): 89 to 206 s each on 16 vCPUs (AMD EPYC, Intel Xeon).", "optB88-vdW single point on a slab in our DFT code, with a search for lower electronic states, 2 runs (87 to 89 atoms): 48 to 77 s each on 16 vCPUs (AMD EPYC, Intel Xeon).", "RPBE single point on a slab in our DFT code, with a search for lower electronic states, 2 runs (87 to 89 atoms): 24 to 39 s each on 16 vCPUs (AMD EPYC).", "searches for saddles and their ends with a learned potential, and not DFT (89 atoms): 35 s on one shared H100.", "rev-vdW-DF2 force constants of an adsorbate by finite differences in our DFT code (89 atoms): 135 s on 16 vCPUs (AMD EPYC)."]}